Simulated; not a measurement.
{"title": "On amorphous Al₂O₃ with 7.2 F per nm², one Al atom takes 3 H in exchange for the surface's halide", "sort": "ligand exchange", "process": "A model of a step in thermal atomic layer etching. Materials and reagents are varied systematically, so this pair needn't be a known or workable etch.", "surface": "amorphous Al₂O₃ with 7.2 F per nm². The reacting atom is one of the top Al atoms, chosen for its bonds to F. It starts with 2 O and 2 F as neighbours, of which 1 F is terminal.", "notation": "Each energy is that of its equation's right side less the left, so it's negative where energy is released. What isn't in square brackets is a gas.", "series": [{"series": "On fluorides and fluorinated surfaces, a metal atom takes 3 H in exchange for the surface's halide", "what_changes": "the surface", "here": "amorphous Al₂O₃ with 7.2 F per nm²"}, {"series": "On surfaces of Al₂O₃ that end in a halide, a metal atom takes 3 H in exchange for the surface's halide", "what_changes": "the face or the site", "here": "amorphous Al₂O₃ with 7.2 F per nm²"}, {"series": "On amorphous Al₂O₃ with 7.2 F per nm², one Al atom takes 3 of an anionic ligand in exchange for the surface's halide", "what_changes": "the ligand", "here": "H"}, {"series": "On amorphous Al₂O₃ with 7.2 F per nm², one Al atom takes one H after another", "what_changes": "their number", "here": 3}, {"series": "On fluorides and fluorinated surfaces, a metal atom takes as many H as its valence", "what_changes": "the surface", "here": "amorphous Al₂O₃ with 7.2 F per nm²"}], "method": {"slab": "The slab was cut from a glass that the learned potential PET-MAD-S 1.6 quenched from the melt, and that r²SCAN+rVV10 relaxed to zero stress. Its lower part is held, and carries three split water molecules. That potential placed the water, and annealed the slab, and r²SCAN+rVV10 then chose among several forms. The top's F atoms took the places of the hydroxyls from four split water molecules. A search with that potential then led to a lower form of its top, which DFT confirmed and relaxed. For this record DFT relaxed all but the 52 held atoms of the slab's 103 (Al₃₆H₆O₅₃F₈), in a periodic cell of 10.36 by 10.70 Å at 90° (1.11 nm²) that is 30 Å high.", "dft": "Plane-wave PAW DFT in our DFT code, with a cutoff of 570 eV (around which the plane waves fade out), the Γ point alone, Gaussian smearing of 0.02 eV and a dipole correction. Each gas is one molecule in a box, at the same cutoff. Structures were converged on r²SCAN+rVV10's own forces, to 0.03 eV/Å unless a doubt says otherwise, by our optimiser, in which a learned potential only chooses the next point. Each energy is then a single point with a search for lower electronic states, magnetic ones included. The values in HSE06-D3(BJ), rev-vdW-DF2, RPBE and ωB97M-V are such single points on r²SCAN+rVV10's structures, and not those methods' own minima or saddles. RPBE has no dispersion term, so can put a state that dispersion binds, as it does a large adsorbed molecule, far too high.", "search": "Each changed surface was searched with the potential PET-MAD-S 1.6, learned from r²SCAN without spin, with D3(BJ) added, in 432 to 576 relaxations from random starts, short hot dynamics, ligands placed anew and hops of anions. Only forms in which every ligand is whole and bonded to the reacting atom, and no other metal atom has moved by over 1.6 Å, were counted. Those counts include a deeper search, from new starts and with more moves of anions, for the surface with 2 H on its Al atom and 2 F fewer, the surface with 3 H on its Al atom and 3 F fewer and the surface without its Al atom and 3 F. More starts were then made from these states' forms and their relatives' (with other ligands, or more or fewer, on this slab or a like one), and most were first relaxed and ranked with a second learned potential. Such a start led DFT to the given form of [the surface with 2 H on its Al atom and 2 F fewer] and [the surface with 3 H on its Al atom and 3 F fewer]. This record's counts and times leave out that ranking, and the starts that weren't kept. Molecules' shapes and spins were searched with the learned potential OrbMol-v2. DFT relaxed the lowest one or few of each, and its own lowest is given. A lower form may exist."}, "known_errors": ["This sort missed our check against the temperatures at which chlorosilanes and TiCl₄ begin to etch fluoride powders, which tests only an order. Over 17 cases, the energy of an atom's whole removal from one flat face in r²SCAN+rVV10 put 28 of 38 like pairs (74%) in the measured order, where the mark was 75% and chance gives 50%. Those cases rest on seven slabs, and no other ligand or sort of surface was tested.", "A search with twice the effort and another seed led DFT to a form of one of the changed surfaces over 0.1 eV lower in 11 of 46 repeated cases (by up to 1.33 eV). Those repeats were made without any deeper search. On halides, slabs with 1.5 to 2.1 times the atoms changed 12 cases' energies by 0.076 eV on average (2.1% of their mean size), and by at most 0.22. VASP, on the same structures and where it found the same total moments, changed 26 cases' energies by 0.035 eV on average (1.3% of their mean size), and by at most 0.18. A finer k-mesh changed 24 cases' energies by 0.007 eV on average (0.2% of their mean size), and by at most 0.08.", "With two or more ligands on the atom, one search alone can miss a far lower form. ", "Molecules and crystals passed our check of the changes between like cases, against measured or tabulated enthalpies, which include the vibrations that these energies lack. r²SCAN+rVV10's mean errors, with their shares of the enthalpies' mean size, were 0.17 eV (5%) for 19 sublimations of halides, 0.10 eV (9%) for 13 gaseous dimers and adducts, 0.31 eV (33%) for 9 gas reactions that each exchange two to four F for Cl (half of it from InF₃ alone) and 0.33 eV (35%) for 4 reactions that form gaseous acetylacetonates. In the first two groups its values mostly lie above the enthalpies. On r²SCAN+rVV10's structures the four shares were 4, 8, 50 and 52% in HSE06-D3(BJ); 11, 10, 39 and 46% in rev-vdW-DF2; 43, 42, 41 and 53% in RPBE; 4, 5, 35 and 24% in ωB97M-V.", "Energies are electronic ones, extrapolated to no smearing, with no zero-point, thermal or entropy terms and no spin–orbit coupling. They hold for this slab and coverage, and the slab's size wasn't varied for this case.", "These are differences between minima. No barrier was calculated, nor any decomposition of the ligands, and each gas is the one written molecule, though some would condense or form larger ones."], "doubts": ["This is one patch of 1.1 nm² of one glass, whose sites differ from each other and from other patches'."], "values": [{"quantity": "energy to take up the last ligand from its acid", "definition": "[the surface with 2 H on its Al atom and 2 F fewer] + H₂ → [the surface with 3 H on its Al atom and 3 F fewer] + HF", "eV": {"r²SCAN+rVV10": 2.26, "HSE06-D3(BJ)": 2.02, "rev-vdW-DF2": 2.09, "RPBE": 1.87, "ωB97M-V": 2.19}, "agreement": "The 4 methods with dispersion agree on the sign, and span 0.24 eV, or 11% of r²SCAN+rVV10's value. RPBE, without dispersion, has the same sign as r²SCAN+rVV10."}, {"quantity": "energy for the atom to leave with its ligands", "definition": "[the surface with 3 H on its Al atom and 3 F fewer] → [the surface without its Al atom and 3 F] + AlH₃", "eV": {"r²SCAN+rVV10": 2.48, "HSE06-D3(BJ)": 2.47, "rev-vdW-DF2": 2.18, "RPBE": 1.45, "ωB97M-V": 2.4}, "agreement": "The 4 methods with dispersion agree on the sign, and span 0.30 eV, or 12% of r²SCAN+rVV10's value. RPBE, without dispersion, has the same sign as r²SCAN+rVV10."}, {"quantity": "energy for the atom to leave as its plain halide", "definition": "[the starting surface] → [the surface without its Al atom and 3 F] + AlF₃", "eV": {"r²SCAN+rVV10": 3.32, "HSE06-D3(BJ)": 3.21, "rev-vdW-DF2": 2.76, "RPBE": 1.75, "ωB97M-V": 3.16}, "agreement": "The 4 methods with dispersion agree on the sign, and span 0.56 eV, or 17% of r²SCAN+rVV10's value. RPBE, without dispersion, has the same sign as r²SCAN+rVV10."}, {"quantity": "energy of the whole removal from this site", "definition": "[the starting surface] + 3 H₂ → [the surface without its Al atom and 3 F] + AlH₃ + 3 HF", "eV": {"r²SCAN+rVV10": 8.67, "HSE06-D3(BJ)": 8.03, "rev-vdW-DF2": 7.87, "RPBE": 6.55, "ωB97M-V": 8.21}, "agreement": "The 4 methods with dispersion agree on the sign, and span 0.80 eV, or 9% of r²SCAN+rVV10's value. RPBE, without dispersion, has the same sign as r²SCAN+rVV10."}, {"quantity": "dimerisation energy of the product", "definition": "2 AlH₃ → (AlH₃)₂", "eV": {"r²SCAN+rVV10": -1.8, "HSE06-D3(BJ)": -1.74, "rev-vdW-DF2": -1.59, "RPBE": -1.48, "ωB97M-V": -1.58}, "agreement": "The 4 methods with dispersion agree on the sign, and span 0.22 eV, or 12% of r²SCAN+rVV10's value. RPBE, without dispersion, has the same sign as r²SCAN+rVV10."}, {"quantity": "energy to take up the last ligand from another reagent", "definition": "[the surface with 2 H on its Al atom and 2 F fewer] + SiH₄ → [the surface with 3 H on its Al atom and 3 F fewer] + SiH₃F", "eV": {"r²SCAN+rVV10": 1.11, "HSE06-D3(BJ)": 1.02, "rev-vdW-DF2": 0.99, "RPBE": 0.89, "ωB97M-V": 1.09}, "agreement": "The 4 methods with dispersion agree on the sign, and span 0.12 eV, or 11% of r²SCAN+rVV10's value. RPBE, without dispersion, has the same sign as r²SCAN+rVV10."}, {"quantity": "energy of the whole removal from this site by that reagent", "definition": "[the starting surface] + 3 SiH₄ → [the surface without its Al atom and 3 F] + AlH₃ + 3 SiH₃F", "eV": {"r²SCAN+rVV10": 5.2, "HSE06-D3(BJ)": 5.03, "rev-vdW-DF2": 4.57, "RPBE": 3.63, "ωB97M-V": 4.9}, "agreement": "The 4 methods with dispersion agree on the sign, and span 0.63 eV, or 12% of r²SCAN+rVV10's value. RPBE, without dispersion, has the same sign as r²SCAN+rVV10."}], "notes": ["In the search for the surface with 2 H on its Al atom and 2 F fewer, the learned potential met a form 0.32 eV below the given one, in which a ligand was no longer bonded to the reacting atom, and which DFT didn't calculate. That form was passed over, so the state may be metastable.", "With 2 H, the Al atom has moved 2.7 Å from its site.", "In the search for the surface with 3 H on its Al atom and 3 F fewer, the learned potential met a form 0.44 eV below the given one, in which a ligand was no longer bonded to the reacting atom, and which DFT didn't calculate. That form was passed over, so the state may be metastable.", "With 3 H, the Al atom has moved 2.8 Å from its site."], "states": {"about": "All of these are r²SCAN+rVV10's, unless a key names another method. An atom's number is its place in the cell, and a bonded neighbour is any atom within about 1.3 times the sum of the covalent radii. A slab's gap and edges are those of the whole thin slab at its k-points, surface states and underside included, so they aren't the material's own. Where a molecule has no bound empty level, its LUMO is a state of its box. The dipole is the whole cell's, and is positive where its positive end is on top. Numbers differ from state to state. Positions are those of the reacting atom, its ligands and their bonded neighbours, or of the atoms around a vacancy, with the vacuum along +z.", "each": [{"state": "the starting surface", "formula": "Al₃₆H₆O₅₃F₈", "bonded_neighbours_Å": {"Al84": "F101 1.64, F100 1.75, O86 1.78, O87 1.80"}, "bonds_that_tie_it_to_the_surface_Å": {"Al84": [1.75, 1.78, 1.8]}, "bader_charges_e": {"Al84": 2.6}, "gap_eV": {"r²SCAN+rVV10": 4.63, "HSE06-D3(BJ)": 5.66}, "band_edges_from_the_vacuum_eV": {"r²SCAN+rVV10": {"highest_filled": -8.27, "lowest_empty": -3.63}, "HSE06-D3(BJ)": {"highest_filled": -9.13, "lowest_empty": -3.47}}, "dipole_e_Å": -1.2, "positions_Å": "Al84 7.92 0.13 15.73; O86 7.71 1.89 15.75; O87 6.61 -0.63 14.77; F100 9.49 0.29 14.96; F101 8.12 -0.68 17.14"}, {"state": "the surface with 2 H on its Al atom and 2 F fewer", "formula": "Al₃₆H₈O₅₃F₆", "other_starts_relaxed_by_dft_lie_higher_by_eV": [0.12, 0.17, 0.17, 0.21], "bonded_neighbours_Å": {"Al84": "H102 1.58, H103 1.58, F101 1.82, O87 1.84"}, "bonds_that_tie_it_to_the_surface_Å": {"Al84": [1.82, 1.84]}, "ligands'_bonds_to_metal_atoms_Å": ["H: H102–Al84 1.58", "H: H103–Al84 1.58"], "rise_from_its_starting_place_Å": 0.78, "bader_charges_e": {"Al84": 2.43, "H102": -0.75, "H103": -0.75, "sum over the ligands": -1.5}, "gap_eV": {"r²SCAN+rVV10": 3.94, "HSE06-D3(BJ)": 4.72}, "dipole_e_Å": -1.24}, {"state": "the surface with 3 H on its Al atom and 3 F fewer", "formula": "Al₃₆H₉O₅₃F₅", "other_starts_relaxed_by_dft_lie_higher_by_eV": [0.46, 0.92], "bonded_neighbours_Å": {"Al84": "H102 1.58, H103 1.58, H101 1.74, O87 1.84"}, "bonds_that_tie_it_to_the_surface_Å": {"Al84": [1.84]}, "ligands'_bonds_to_metal_atoms_Å": ["H: H101–Al73 1.70, H101–Al84 1.74", "H: H102–Al84 1.58", "H: H103–Al84 1.58"], "rise_from_its_starting_place_Å": 0.71, "bader_charges_e": {"Al84": 2.37, "H101": -0.8, "H102": -0.75, "H103": -0.74, "sum over the ligands": -2.29}, "gap_eV": {"r²SCAN+rVV10": 4.04, "HSE06-D3(BJ)": 4.81}, "band_edges_from_the_vacuum_eV": {"r²SCAN+rVV10": {"highest_filled": -7.76, "lowest_empty": -3.72}, "HSE06-D3(BJ)": {"highest_filled": -8.34, "lowest_empty": -3.52}}, "dipole_e_Å": -1.24, "positions_Å": "Al73 2.99 -2.31 14.75; Al84 5.52 -1.20 16.44; O87 6.32 -0.91 14.81; H101 4.08 -2.10 16.03; H102 6.29 -2.25 17.34; H103 5.07 0.23 16.91"}, {"state": "H₂", "formula": "H₂", "bonded_neighbours_Å": {"H1": "H2 0.74"}, "bader_charges_e": {"H1": 0.0, "H2": 0.0}}, {"state": "HF", "formula": "HF", "bonded_neighbours_Å": {"H1": "F2 0.92"}, "bader_charges_e": {"H1": 0.72, "F2": -0.72}}, {"state": "the surface without its Al atom and 3 F", "formula": "Al₃₅H₆O₅₃F₅", "other_starts_relaxed_by_dft_lie_higher_by_eV": [0.28, 0.71], "bonded_neighbours_Å": {"O84": "Al82 1.69, Al75 1.70", "Al82": "O74 1.68, O84 1.69, O53 1.78, O85 1.92", "Al72": "O74 1.68, O78 1.76, O70 1.80, O59 1.88", "O85": "Al60 1.76, Al51 1.79, Al82 1.92", "Al63": "O77 1.72, O52 1.79, O66 1.80, O48 1.81", "Al60": "O67 1.76, O85 1.76, O47 1.77, O48 1.79", "Al62": "O80 1.75, O67 1.79, O53 1.79, O69 1.83", "Al51": "O85 1.79, O38 1.80, O64 1.82, O59 1.85"}, "gap_eV": {"r²SCAN+rVV10": 4.07, "HSE06-D3(BJ)": 5.1}, "dipole_e_Å": -1.22, "positions_Å": "Al51 5.98 -0.50 11.75; Al60 8.16 1.92 12.06; Al62 6.11 3.45 13.72; Al63 11.06 1.40 13.57; Al72 7.09 -2.19 13.90; Al82 6.81 0.66 14.44; O84 8.17 1.27 15.23; O85 7.17 0.56 12.56"}, {"state": "AlH₃", "formula": "AlH₃", "bonded_neighbours_Å": {"Al1": "H3 1.58, H2 1.58, H4 1.58"}, "bader_charges_e": {"Al1": 2.27, "H2": -0.76, "H3": -0.76, "H4": -0.76}, "homo_lumo_gap_eV": {"r²SCAN+rVV10": 5.46, "HSE06-D3(BJ)": 6.05}, "positions_Å": "Al1 7.75 8.09 7.79; H2 9.26 8.27 7.39; H3 6.75 7.37 6.80; H4 7.23 8.63 9.19"}, {"state": "AlF₃", "formula": "AlF₃", "bonded_neighbours_Å": {"Al1": "F4 1.63, F3 1.63, F2 1.63"}, "bader_charges_e": {"Al1": 2.6, "F4": -0.87}}, {"state": "(AlH₃)₂", "formula": "Al₂H₆", "bonded_neighbours_Å": {"Al1": "H2 1.57, H3 1.57, H8 1.73, H4 1.73", "Al5": "H7 1.57, H6 1.57, H4 1.73, H8 1.73"}, "bader_charges_e": {"Al1": 2.3, "Al5": 2.3, "H8": -0.83}}, {"state": "SiH₄", "formula": "SiH₄", "bonded_neighbours_Å": {"Si1": "H2 1.48, H4 1.48, H3 1.48, H5 1.48"}, "bader_charges_e": {"Si1": 2.77, "H5": -0.69}}, {"state": "SiH₃F", "formula": "SiH₃F", "bonded_neighbours_Å": {"Si1": "H3 1.48, H2 1.48, H4 1.48, F5 1.60"}, "bader_charges_e": {"Si1": 2.96, "H4": -0.7, "F5": -0.87}}]}, "run_times": ["r²SCAN+rVV10 relaxation in our DFT code, with the learned potential PET-MAD choosing the steps, 15 runs (99 to 103 atoms): 34 to 123 s each on 16 vCPUs (AMD EPYC, AMD EPYC 9755, Intel Xeon, Intel Xeon 6975P-C).", "r²SCAN+rVV10 single point in our DFT code, with a search for lower electronic states, 15 runs (99 to 103 atoms): 38 to 198 s each on 16 vCPUs (AMD EPYC, AMD EPYC 9755, Intel Xeon).", "search for low forms with the learned potential PET-MAD and D3(BJ), 9 runs (99 to 103 atoms): 1,237 to 3,803 s each on 16 vCPUs (AMD EPYC, Intel Xeon).", "search for low forms with the learned potential PET-MAD and D3(BJ) (103 atoms): 2,153 s on 32 vCPUs (Intel Xeon).", "rev-vdW-DF2 single point in our DFT code, with a search for lower electronic states, 5 runs (99 to 103 atoms): 43 to 83 s each on 16 vCPUs (AMD EPYC, AMD EPYC 9755, Intel Xeon).", "RPBE single point in our DFT code, with a search for lower electronic states, 5 runs (99 to 103 atoms): 21 to 43 s each on 16 vCPUs (AMD EPYC, AMD EPYC 9755).", "HSE06-D3(BJ) single point in our DFT code, with a search for lower electronic states, 2 runs (99 to 103 atoms): 13 to 14 s each on one H200.", "ωB97M-V single point in our DFT code, with a search for lower electronic states, 2 runs (99 to 103 atoms): 22 to 26 s each on one H200.", "HSE06-D3(BJ) single point in our DFT code, with a search for lower electronic states, 2 runs (103 atoms): 12 to 13 s each on one H100.", "ωB97M-V single point in our DFT code, with a search for lower electronic states, 2 runs (103 atoms): 22 to 25 s each on one H100.", "search for a molecule's low forms with the learned potential OrbMol-v2, 7 runs (2 to 7 atoms): 9 to 21 s each on 8 vCPUs (AMD EPYC, Intel Xeon).", "r²SCAN+rVV10 relaxation of a molecule in our DFT code, with the learned potential OrbMol-v2 choosing the steps, 7 runs (2 to 8 atoms): 10 to 37 s each on 16 vCPUs (AMD EPYC).", "r²SCAN+rVV10 single point of a molecule in our DFT code, with a search for lower electronic states, 7 runs (2 to 8 atoms): 29 to 117 s each on 8 vCPUs (AMD EPYC, Intel Xeon).", "rev-vdW-DF2 single point of a molecule in our DFT code, with a search for lower electronic states, 7 runs (2 to 8 atoms): 16 to 48 s each on 8 vCPUs (AMD EPYC, Intel Xeon).", "RPBE single point of a molecule in our DFT code, with a search for lower electronic states, 7 runs (2 to 8 atoms): 8 to 49 s each on 8 vCPUs (AMD EPYC, Intel Xeon).", "HSE06-D3(BJ) single point of a molecule in our DFT code, with a search for lower electronic states, 7 runs (2 to 8 atoms): 19 to 70 s each on 8 vCPUs (AMD EPYC, Intel Xeon).", "ωB97M-V single point of a molecule in our DFT code, with a search for lower electronic states, 6 runs (2 to 5 atoms): 63 to 215 s each on 8 vCPUs (AMD EPYC, Intel Xeon).", "HSE06-D3(BJ) single point in our DFT code, with a search for lower electronic states (99 atoms): 328 s on 16 vCPUs (Intel Xeon).", "ωB97M-V single point in our DFT code, with a search for lower electronic states (99 atoms): 531 s on 16 vCPUs (Intel Xeon).", "a run of our DFT code that needed more memory (8 atoms): 151 s on 8 vCPUs (Intel Xeon).", "ωB97M-V single point of a molecule in our DFT code, with a search for lower electronic states (8 atoms): 226 s on 16 vCPUs (Intel Xeon)."]}